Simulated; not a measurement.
{"formula": "NH3", "space_group": "P2_13", "property": "lattice thermal conductivity", "of": {"temperature_K": 600}, "method": {"name": "the phonons' Boltzmann equation with three-phonon, four-phonon and isotope scattering, and wave-like tunnelling between branches, on forces from r²SCAN+rVV10", "program": "The DFT code, phono3py 4.13 and FourPhonon 1.3, with our own scripts for the force constants", "known_error": "In our tests near 300 K, some in PBEsol, crystals that were too anharmonic for this method or had imaginary modes came out at 0.3 to 4 times the measured value."}, "notes": ["Wavevectors q are in the reciprocal axes of the conventional cell.", "The remaining notes are on the crystal's structure and ground state.", "One of its competing phases is an azide, and r²SCAN makes azides too stable beside N₂. So an azide can seem stable though the real one would release energy by giving off N₂.", "In a crystal of molecules, the gap in r²SCAN+rVV10 was typically 35 to 45% narrower than by G₀W₀ in our tests."], "caution": "Some of these results are doubtful; see the notes after them.", "structure": {"cell": {"a": 4.889}, "sites": [["N", "4a", 0.0337, 0.0337, 0.0337], ["H", "12b", 0.0218, 0.3593, 0.3665]], "relaxed_in": "r²SCAN+rVV10", "starting_structure": "a calculated one from the Materials Project"}, "values": {"conductivity_W_per_m_K": null}, "ground_state": {"method": "r²SCAN+rVV10", "program": "dft", "energy_above_hull_meV_per_atom": 0, "magnetic_order": "none"}, "notes_on_the_results": {"notes": ["The conductivity isn't settled, since at 600 K the calculated widths of its phonons are on average 89.7% of their frequencies, counting none as over 100%, and we trust this perturbation theory only up to 8%. Without four-phonon scattering, whose calculated rates are unsure once they are so high, the mean width would be 13.7%. The fitted force constants give no imaginary phonon.", "Much of the heat would pass by tunnelling between modes, which this method overestimates in a crystal of weakly bound layers, chains or molecules. The solution itself came to 9.96 W/(m K), as a mean over directions. That and the figures below may be far off, and count as no values. In our tests, crystals that were too anharmonic mostly came out at 0.4 to 0.9 times their measured conductivities, but CuI at 4 times. The force constants were fitted to the forces in 84 randomly displaced supercells, with Born charges found by perturbation theory with r²SCAN.", "The heat capacity is 3.27 MJ/(m³ K). In displacements as large as classical thermal motion's, the cubic forces are 28% of the harmonic ones. The strongest bonds set that figure, which says little of a loosely held atom. Over all the modes, most of which carry little heat, the phonons' widths are on average 89.7% of their frequencies, and would be 13.7% without four-phonon scattering. Four-phonon collisions make 80% of the scattering of those that carry the heat.", "Half of the heat is carried by phonons below 57 cm⁻¹, and nine tenths below 162, in a spectrum that reaches 3515 and whose widest gap runs from 1709 to 3359. Half is carried by free paths of over 0.37 nm, in modes that hold 1.0% of the heat capacity. Half is carried by phonons that are faster than 2.7 km/s, and half by those that live longer than 0.12 ps. These medians follow whichever modes still carry the heat, so more scattering can raise them.", "By frequency, 28% of the heat is carried below 40 cm⁻¹, and from there, in steps of 20 cm⁻¹, the shares are 23, 21, 7, 3, 4, 5, 5 and 1%, with 5% above 200. By branch, counted from the lowest at each wavevector, the first 6 carry 29, 30, 20, 1, 2 and 2%, and the other 42 together 16%.", "These are the 8 modes with the largest shares of the heat on this mesh of 343 wavevectors, each with its number of equivalent wavevectors, its frequency, speed and lifetime, and their joint share: branch 2 at q = (1/7, 1/7, 0), ×12, 45 cm⁻¹, 3.1 km/s, 0.35 ps, 10.2%; branch 2 at q = (1/7, 0, 0), ×6, 31 cm⁻¹, 3.2 km/s, 0.43 ps, 7.7%; branch 3 at q = (1/7, 0, 0), ×6, 38 cm⁻¹, 3.9 km/s, 0.28 ps, 7.3%; branch 1 at q = (1/7, 0, 0), ×6, 30 cm⁻¹, 2.9 km/s, 0.36 ps, 5.4%; branch 1 at q = (1/7, 1/7, 0), ×12, 28 cm⁻¹, 2.1 km/s, 0.34 ps, 4.5%; branch 3 at q = (1/7, 1/7, 0), ×12, 62 cm⁻¹, 4.1 km/s, 0.09 ps, 4.4%; branch 1 at q = (2/7, 1/7, 0), ×12, 52 cm⁻¹, 2.8 km/s, 0.16 ps, 3.1%; branch 3 at q = (1/7, 1/7, 1/7), ×8, 79 cm⁻¹, 4.1 km/s, 0.10 ps, 3.0%. The modes nearest Γ also stand for the longer waves that the mesh misses, so their shares, and those of the lowest frequencies, depend on the mesh. The four-phonon rates are sampled at random, so the lifetime and share of a mode that is scattered mostly that way can be far off.", "It would be 5% higher without four-phonon scattering, the same with one isotope of each element, and the same by relaxation times. Tunnelling between modes gives 99% of it, or 9.9 W/(m K), which is left out of the shares of the heat above. In grains of 100 nm, whose walls scatter every phonon, it is 9.96 W/(m K), or 100% as much. That includes 9.9 W/(m K) of tunnelling, which was calculated again with the walls' scattering added to the modes' widths. Of the heat in those grains, tunnelling aside, half is carried below 58 cm⁻¹ and nine tenths below 162, and the lowest three branches carry 79%. Tunnelling isn't calculated again for the mean values without four-phonon scattering and with one isotope of each element, but is held at 9.9 W/(m K).", "By the fitted force constants, the lowest optical mode at Γ is 128 cm⁻¹, with 74% of its kinetic energy on N and 26% on H; and the lowest mode of the waves that double the cell, at M, is 89 cm⁻¹, with 80% of its kinetic energy on N and 20% on H. A mode can be low because its atoms are heavy, so these shares needn't show which atom is held most loosely.", "At 600 K its phonons are strongly damped. Heat then also shifts their frequencies, which is left out, and can change the value by a third or more. The widths and the four-phonon share may be too high, and the conductivity too low, since the crystal has stiff bonds, with phonons up to 3515 cm⁻¹, and where such bonds swing, as in a molecular ion, this method can overstate four-phonon scattering. Hydrogen's zero-point motion is large, and its effect on the force constants is left out. In our test, r²SCAN gave LiH 1.5 times its measured conductivity, and NaH 3 times a pressed pellet's.", "A separate calculation of its harmonic spectrum, by frozen waves, found no imaginary mode at its own wavevectors."]}, "run_times": {"this_property": ["Drawing of randomly displaced supercells: 3 s on 4 vCPUs (AMD EPYC).", "r²SCAN+rVV10 single point, 72 runs: from 3 s to 12 s (both of those: 80 atoms, 12 k-points) on 16 vCPUs, summing to 6.5 min.", "r²SCAN+rVV10 single point, 16 runs: from 8 s (48 atoms, 2×2×2 k-mesh) to 12 s (48 atoms, 9 k-points) on 4 vCPUs (Intel Xeon), summing to 2.5 min.", "r²SCAN DFPT permittivity and Born charges with their ground state (16 atoms, 5×5×5 k-mesh, further k-points of its own for the field's response): 6 s on 16 vCPUs (AMD EPYC).", "phono3py and FourPhonon, phonon Boltzmann transport with three-phonon scattering and randomly sampled four-phonon processes, after a fit of force constants to given forces (16 atoms, 343 three-phonon q-points): 2.0 min on 16 vCPUs (AMD EPYC).", "Together these used 2.5 vCPU-hours."]}}